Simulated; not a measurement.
{"formula": "Na2Ra4W2O11", "space_group": "Amm2", "property": "electric field gradients and quadrupole couplings", "method": {"name": "r²SCAN", "program": "dft", "known_error": "In our tests on 74 crystals, 83 quadrupole couplings of various elements lay typically 10% from the measured ones, and within 25% four times in five, though small ones can be far off."}, "notes": ["The gradients are for atoms at rest. Vzz is the tensor's principal value of largest size. A coupling is the size of eQVzz/h, for the isotope's tabulated quadrupole moment Q (Stone, IAEA, INDC(NDS)-0833, 2021). A site's number counts its element's sites in the structure's order.", "Spin–orbit coupling is left out, which can move the gradients at and beside W. In our tests it moved some heavy elements' by next to nothing, and Bi's in Bi₂Se₃ by over half.", "The remaining notes are on the crystal's structure and ground state.", "Nearly all the compounds of Ra from which the hull is built are copies of like elements' compounds, so a missing competing phase is likelier than usual.", "In a wide-gap oxide of Ti, V, Nb, Ta, Mo or W, the gap in r²SCAN is typically 0 to 15% below the measured edge of absorption, by our tests."], "caution": "Some of these results are doubtful; see the notes after them.", "structure": {"cell": {"a": 8.657, "b": 8.443, "c": 8.541}, "sites": [["Na", "2a", 0, 0, 0], ["Na", "2b", 0.5, 0, 0.4715], ["Ra", "8f", 0.2257, 0.2463, 0.2553], ["W", "2a", 0, 0, 0.506], ["W", "2b", 0.5, 0, 0.0018], ["O", "2a", 0, 0, 0.2769], ["O", "2a", 0, 0, 0.7286], ["O", "2b", 0.5, 0, 0.2124], ["O", "4c", 0.2258, 0, 0.5073], ["O", "4c", 0.2809, 0, 0.9809], ["O", "4d", 0, 0.2273, 0.499], ["O", "4e", 0.5, 0.2018, 0.9145]], "relaxed_in": "r²SCAN", "starting_structure": "a guess, made by putting other elements into another crystal's structure, with its cell estimated from like compounds, by learned potentials and a fit to DFT's volumes"}, "values": {"sites": {"Na1": {"Vzz_1e21_V_per_m2": 0.81, "asymmetry": 0.57, "Vzz_axis": "along a (towards a neighbouring O)", "isotope": "23Na", "quadrupole_coupling_size_MHz": 2.03, "highest_NQR_line_MHz": 1.07}, "Na2": {"Vzz_1e21_V_per_m2": -1.34, "asymmetry": 0.08, "Vzz_axis": "along a (towards a neighbouring O)", "isotope": "23Na", "quadrupole_coupling_size_MHz": 3.36, "highest_NQR_line_MHz": 1.68}, "Ra": {"Vzz_1e21_V_per_m2": -17.6, "asymmetry": 0.66}, "W1": {"Vzz_1e21_V_per_m2": 10.5, "asymmetry": 0.49}, "W2": {"Vzz_1e21_V_per_m2": 34.6, "asymmetry": 0.89}, "O1": {"Vzz_1e21_V_per_m2": -1.05, "asymmetry": 0.15, "isotope": "17O", "quadrupole_coupling_size_MHz": 0.651, "highest_NQR_line_MHz": 0.194}, "O2": {"Vzz_1e21_V_per_m2": 0.79, "asymmetry": 0.15, "isotope": "17O", "quadrupole_coupling_size_MHz": 0.486, "highest_NQR_line_MHz": 0.145}, "O3": {"Vzz_1e21_V_per_m2": 2.22, "asymmetry": 0.84, "isotope": "17O", "quadrupole_coupling_size_MHz": 1.37, "highest_NQR_line_MHz": 0.373}, "O4": {"Vzz_1e21_V_per_m2": 1.49, "asymmetry": 0.29, "isotope": "17O", "quadrupole_coupling_size_MHz": 0.921, "highest_NQR_line_MHz": 0.272}, "O5": {"Vzz_1e21_V_per_m2": 2.83, "asymmetry": 0.18, "isotope": "17O", "quadrupole_coupling_size_MHz": 1.75, "highest_NQR_line_MHz": 0.523}, "O6": {"Vzz_1e21_V_per_m2": -0.41, "asymmetry": 0.66, "isotope": "17O", "quadrupole_coupling_size_MHz": 0.255, "highest_NQR_line_MHz": 0.071}, "O7": {"Vzz_1e21_V_per_m2": -4.74, "asymmetry": 0.7, "isotope": "17O", "quadrupole_coupling_size_MHz": 2.94, "highest_NQR_line_MHz": 0.816}}}, "ground_state": {"method": "r²SCAN", "program": "dft", "energy_above_hull_meV_per_atom": 0, "magnetic_order": "none"}, "notes_on_the_results": {"notes": ["We haven't compared a gradient at Ra, W1 and W2 with measurement, so the known error doesn't cover it.", "Where the asymmetry is near 1, Vzz's sign and axis say little."]}, "run_times": {"this_property": ["r²SCAN single point with electric field gradients (19 atoms, 108 k-points): 62 s on 4 vCPUs (Intel Xeon)."]}}